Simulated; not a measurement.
{"formula": "CoBe4Ga", "space_group": "F-43m", "property": "effective masses", "method": {"name": "r²SCAN without spin–orbit coupling or phonons, as the bare bands' conductivity masses, averaged over each edge's carriers at 300 K", "program": "The DFT code and BoltzTraP2 26.3.1", "known_error": "Our tests don't cover masses that fail their checks, or that are from a gap under 0.1 eV."}, "notes": ["Carrier masses, by BoltzTraP2 on the DFT code's bands in r²SCAN without spin–orbit coupling, whose gap is 0.06 eV. They are averaged over the carriers in all of a band edge's valleys at 300 K, with one relaxation time. Below, k is in the reciprocal axes of the conventional cell. The figures in these notes are only a guide, and aren't given as values.", "The remaining notes are on the crystal's structure and ground state.", "In an intermetallic compound, boride, carbide or silicide of a transition metal, the gap in r²SCAN can be too wide as well as too narrow."], "caution": "Some of these results are doubtful; see the notes after them.", "values": {"electron_mass_mₑ": null, "hole_mass_mₑ": null}, "structure": {"cell": {"a": 5.946}, "sites": [["Co", "4a", 0, 0, 0], ["Be", "16e", 0.626, 0.626, 0.626], ["Ga", "4c", 0.25, 0.25, 0.25]], "relaxed_in": "r²SCAN", "starting_structure": "a calculated one from the Open Quantum Materials Database"}, "ground_state": {"method": "r²SCAN", "program": "dft", "energy_above_hull_meV_per_atom": 0, "magnetic_order": "none"}, "notes_on_the_results": {"notes": ["Electrons, whose edge lies at X: 2.21 mₑ in all directions. Their density-of-states mass, with all bands and valleys, is 6.99 mₑ. At the edge's own wavevector, the next band lies 5.78 eV higher. Among the states within 0.1 eV of the edge, that vertical distance falls to about 3.83 eV.", "Holes, whose edge lies at a point near k = (0.24, 0.24, 0): 0.28 mₑ in all directions. Their density-of-states mass, with all bands and valleys, is 1.48 mₑ. At the edge's own wavevector, the next band lies 0.85 eV lower. Among the states within 0.1 eV of the edge, that vertical distance falls to about 0.44 eV.", "With a gap under 0.1 eV the masses are unsure, since a slight error in the levels could close it, or change a light mass greatly."]}, "run_times": {"this_property": ["r²SCAN single point with band energies, 7 runs (6 atoms, 432 k-points): from 4 s (bands at 2 k-points) to 10 s (bands at 252 k-points) on 4 vCPUs, summing to 52 s.", "BoltzTraP2, band interpolation and Boltzmann transport (6 atoms, 4 bands, 679 irreducible k-points): 60 s on 4 vCPUs (AMD EPYC).", "Together these used 7.5 vCPU-minutes."]}}